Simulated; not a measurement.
{"material": "amorphous SiO₂/largely crystalline HfO₂ with an oxide layer of 50% B and 50% Mo", "family": "dipole layers between amorphous silica and largely crystalline hafnia", "design": {"dopant": "Mo", "codopant": "B", "share": 50}, "added_cations_1e14_per_cm2": {"B": 3.63, "Mo": 3.63}, "method": "Learned potentials made this structure. NEP89 quenched the two films, and PET-MAD relaxed them, and then, with every mass set to 25 u, melted the middle of the stack at 5000 K, held it at 3200 K for 4.5 ps, cooled it to 1400 K in 9 ps and then to 100 K, and relaxed it. r²SCAN at 500 eV (PAW, Γ point, dipole correction) then relaxed it for up to 12 steps, towards 0.12 eV/Å. Atoms tagged 0 stayed where the potentials put them, and those tagged 2 moved as one body. The undoped stacks' and crystalline oxides' values were calculated beforehand in the DFT code, with the same PAW files. A threshold shift is the vacuum step of a blank, which is the same stack with a layer of HfO₂, less this stack's.", "check_against_measurements": "This method missed its check: for six elements, differences between mean shifts were 0.32 V off, where 0.25 was allowed and predicting no change gives 0.44. That supports a large change's direction, and not its size. The other quantities are unchecked. No measured shift was compared for B. No measured shift was compared for Mo.", "limits": "There is no silicon channel, gate metal or fixed charge, and the layer was put at the interface by hand. The potentials have no explicit long-range electrostatics. PET-MAD's energies favour large dipoles more than r²SCAN's do, so it probably exaggerates differences between layers. The slab's free faces can set its gap. The melt's height is fixed by an assumed volume for each oxide, which the added thickness mostly repeats.", "note": "This is one small glass. Its step scatters from glass to glass by 0.6 to 1.2 V, depending on the layer, so only the mean of many is a prediction. A state's shares are as the DFT code divides it among the atoms, and another division would give other shares.", "zero_of_the_shifts": "The blank only adds HfO₂ to HfO₂, which should shift nothing, yet its vacuum step lies 0.26 ± 0.05 V from that of the stack with no layer, for an unknown cause. So the zero of these shifts is unsure by about that much, and those from the blank were mostly more negative than the measured ones. This layer's mean shift is negative from the blank and positive from the stack with no layer, so the calculation doesn't show which way it moves a threshold.", "threshold_shift_of_all_cells_V": {"mean": -0.224, "standard_error": 0.072, "cells": 122, "mean_from_the_stack_with_no_layer": 0.048}, "r2SCAN": {"vacuum_step_hafnia_less_silica_eV": -2.78, "slab_gap_eV": 2.083, "highest_filled_state_shares": {"O": 0.96, "Si": 0.03, "Hf": 0.0, "B": 0.0, "Mo": 0.0}, "lowest_empty_state_shares": {"O": 0.39, "Si": 0.0, "Hf": 0.04, "B": 0.01, "Mo": 0.57}, "threshold_shift_V": 1.753, "largest_force_left_eV_per_angstrom": 1.626, "dopants": {"B": {"effective_coordination_number": 2.98, "oxygen_bond_angstrom": 1.365, "share_of_its_oxygens_on_Si": 0.09, "share_of_its_oxygens_on_Hf": 0.45}, "Mo": {"effective_coordination_number": 3.9, "oxygen_bond_angstrom": 1.793, "share_of_its_oxygens_on_Si": 0.18, "share_of_its_oxygens_on_Hf": 0.29}}, "Si_O_Si_bridges": 46, "oxygens_on_one_Si": 4, "O_O_bonds": 0}, "structure_from_the_learned_potentials": {"cell_angstrom": [10.5, 10.5, 30.0], "elements": "O Si O Si O O O O O O Si O Si O O O O Si O Si O O O Si O O Si O O O O Si Si Si O O Si O Si O O O O O O O Si Si Si O Si O Si Si O Si O O O O Si O Si Si O O O O O O Si O O Hf O O O O O O O Hf O O Hf O O Hf Hf Hf Hf O O O O O Hf O O O O O Hf O Hf Hf Hf O Hf O Hf Hf O O O Hf O Hf Hf O O O O Hf O O O O O O Hf O O Hf O O Hf O O Hf Hf O O O O B B B B O O Mo O O O Mo Mo O O O Mo O O O O O O O O O", "tags": "10001100010110110101101110011001111100011100111000100111100001000000010011211212221112221112221121211221212112211211211221221222211222112112221111111111111111111111111111", "positions_angstrom": [[1.574, 3.552, 10.095], [8.499, 0.38, 6.585], [6.005, 5.307, 8.178], [9.253, 5.872, 7.12], [7.35, 1.947, 12.185], [6.75, 3.813, 10.328], [2.183, 1.842, 8.366], [8.112, 10.235, 8.028], [0.698, 2.908, 6.446], [6.174, 8.956, 9.375], [9.8, 2.844, 7.293], [9.477, 5.428, 10.606], [1.045, 2.099, 9.493], [5.594, 0.103, 7.559], [3.214, 4.136, 12.112], [8.979, 0.193, 11.14], [1.512, 9.627, 8.035], [6.337, 8.35, 10.862], [10.091, 1.973, 8.629], [9.073, 6.901, 10.015], [4.237, 3.885, 9.676], [7.318, 10.379, 5.573], [6.735, 0.958, 9.918], [2.959, 4.345, 10.538], [6.723, 9.642, 11.809], [7.854, 5.862, 6.288], [1.434, 7.113, 6.271], [0.363, 9.412, 12.443], [2.898, 8.521, 9.955], [1.994, 0.681, 6.006], [9.397, 4.352, 7.659], [0.509, 7.85, 12.001], [10.434, 0.359, 11.817], [0.572, 2.728, 13.596], [10.168, 6.632, 12.81], [4.919, 7.613, 11.344], [5.011, 2.874, 6.37], [5.503, 6.865, 6.07], [4.252, 7.87, 6.078], [7.639, 7.342, 10.717], [2.117, 7.531, 12.154], [0.938, 1.0, 10.686], [9.069, 6.907, 8.384], [4.816, 9.271, 5.362], [10.321, 7.838, 10.509], [2.955, 5.959, 10.324], [6.958, 3.528, 11.952], [2.5, 8.381, 8.426], [2.096, 2.129, 6.762], [8.59, 2.023, 6.563], [3.302, 7.376, 11.026], [5.71, 4.23, 5.789], [5.738, 3.947, 9.054], [9.59, 5.152, 12.213], [8.104, 4.54, 12.558], [7.422, 0.566, 11.347], [0.151, 4.047, 12.724], [1.685, 7.072, 7.891], [0.053, 6.23, 6.152], [9.991, 10.393, 6.279], [1.025, 9.971, 6.505], [5.622, 3.727, 12.841], [6.66, 10.376, 8.741], [6.28, 5.552, 6.577], [3.852, 8.416, 7.545], [5.303, 1.534, 5.488], [3.381, 3.003, 6.336], [5.571, 2.79, 7.915], [1.128, 8.597, 5.676], [10.31, 1.418, 13.031], [5.718, 0.02, 5.936], [2.946, 6.941, 5.585], [0.972, 5.35, 21.018], [9.9, 1.296, 20.455], [6.295, 9.298, 22.818], [8.212, 9.198, 16.449], [1.387, 2.505, 19.938], [6.292, 4.051, 22.819], [9.213, 0.312, 18.655], [8.045, 3.725, 24.63], [8.045, 8.976, 24.631], [4.543, 5.165, 23.113], [2.965, 10.206, 15.581], [1.021, 0.161, 20.973], [8.053, 4.384, 19.134], [9.793, 9.299, 22.815], [1.051, 1.283, 24.578], [8.043, 10.414, 23.105], [0.842, 4.302, 19.109], [2.767, 1.159, 20.424], [3.689, 1.491, 16.691], [9.797, 1.324, 22.624], [4.545, 1.283, 24.577], [2.791, 4.052, 22.82], [4.31, 2.528, 20.646], [7.825, 5.397, 20.905], [4.545, 10.413, 23.106], [4.622, 0.001, 20.891], [1.042, 3.723, 24.638], [1.179, 6.059, 17.42], [8.153, 7.933, 20.605], [6.294, 6.575, 22.628], [2.793, 7.829, 24.209], [6.067, 5.555, 18.825], [2.793, 2.576, 24.205], [4.628, 4.051, 19.399], [9.794, 2.578, 24.206], [2.147, 2.424, 13.548], [5.553, 6.753, 17.205], [1.039, 8.976, 24.632], [1.044, 5.163, 23.112], [9.889, 6.959, 20.581], [9.558, 5.614, 15.561], [2.796, 1.329, 22.618], [8.056, 0.635, 21.006], [2.752, 6.636, 20.54], [4.54, 3.723, 24.633], [6.393, 6.962, 20.464], [4.707, 9.369, 18.8], [9.797, 4.048, 22.819], [8.037, 1.286, 24.575], [1.156, 7.802, 20.233], [1.05, 6.535, 24.581], [1.042, 10.415, 23.104], [4.352, 7.886, 20.222], [2.798, 6.579, 22.625], [2.792, 9.303, 22.823], [9.793, 6.575, 22.628], [8.046, 6.535, 24.583], [6.363, 8.118, 18.639], [6.164, 1.398, 20.594], [6.292, 1.325, 22.619], [4.545, 8.972, 24.631], [6.295, 7.827, 24.21], [4.374, 2.28, 14.912], [6.588, 3.073, 19.605], [9.794, 7.831, 24.207], [8.031, 4.545, 17.113], [4.62, 5.44, 21.031], [6.292, 2.578, 24.203], [8.046, 5.165, 23.11], [4.544, 6.532, 24.587], [9.444, 3.13, 19.824], [6.412, 0.249, 18.915], [0.285, 3.48, 17.421], [0.752, 2.808, 16.341], [3.553, 6.313, 15.146], [7.497, 8.077, 16.161], [8.5, 5.58, 16.432], [2.3, 5.731, 14.874], [0.129, 3.0, 15.13], [7.771, 0.096, 17.635], [4.328, 2.989, 17.791], [7.828, 6.809, 16.648], [1.846, 2.027, 16.476], [3.999, 2.729, 13.178], [0.777, 6.333, 15.774], [4.051, 8.018, 17.422], [4.461, 5.678, 15.917], [2.813, 5.065, 19.184], [4.406, 9.253, 15.322], [4.3, 1.416, 12.188], [9.716, 5.667, 19.057], [6.235, 8.058, 15.695], [0.664, 7.998, 15.614], [5.11, 9.928, 13.968], [3.291, 0.397, 18.619], [7.741, 1.483, 16.723], [3.756, 7.585, 14.677], [5.231, 10.312, 16.782]]}, "structure_after_r2SCAN": {"cell_angstrom": [10.5, 10.5, 30.0], "elements": "O Si O Si O O O O O O Si O Si O O O O Si O Si O O O Si O O Si O O O O Si Si Si O O Si O Si O O O O O O O Si Si Si O Si O Si Si O Si O O O O Si O Si Si O O O O O O Si O O Hf O O O O O O O Hf O O Hf O O Hf Hf Hf Hf O O O O O Hf O O O O O Hf O Hf Hf Hf O Hf O Hf Hf O O O Hf O Hf Hf O O O O Hf O O O O O O Hf O O Hf O O Hf O O Hf Hf O O O O B B B B O O Mo O O O Mo Mo O O O Mo O O O O O O O O O", "tags": "10001100010110110101101110011001111100011100111000100111100001000000010011211212221112221112221121211221212112211211211221221222211222112112221111111111111111111111111111", "positions_angstrom": [[1.573, 3.579, 10.057], [8.499, 0.38, 6.585], [6.005, 5.307, 8.178], [9.253, 5.872, 7.12], [7.319, 1.954, 12.198], [6.754, 3.814, 10.325], [2.183, 1.842, 8.366], [8.112, 10.235, 8.028], [0.698, 2.908, 6.446], [6.173, 8.962, 9.38], [9.8, 2.844, 7.293], [9.448, 5.428, 10.561], [1.042, 2.113, 9.484], [5.594, 0.103, 7.559], [3.172, 4.199, 12.087], [8.979, 0.23, 11.17], [1.512, 9.627, 8.035], [6.338, 8.358, 10.863], [10.091, 1.973, 8.629], [9.07, 6.915, 10.005], [4.243, 3.892, 9.69], [7.318, 10.379, 5.573], [6.743, 0.961, 9.918], [2.944, 4.379, 10.492], [6.722, 9.653, 11.812], [7.854, 5.862, 6.288], [1.434, 7.113, 6.271], [0.381, 9.423, 12.412], [2.896, 8.546, 9.957], [1.994, 0.681, 6.006], [9.397, 4.352, 7.659], [0.511, 7.852, 11.988], [10.44, 0.382, 11.831], [0.551, 2.79, 13.552], [10.158, 6.618, 12.766], [4.917, 7.624, 11.346], [5.011, 2.874, 6.37], [5.503, 6.865, 6.07], [4.252, 7.87, 6.078], [7.644, 7.358, 10.721], [2.119, 7.521, 12.149], [0.935, 1.047, 10.708], [9.069, 6.907, 8.384], [4.816, 9.271, 5.362], [10.326, 7.84, 10.498], [2.96, 5.989, 10.284], [6.962, 3.539, 11.94], [2.5, 8.381, 8.426], [2.096, 2.129, 6.762], [8.59, 2.023, 6.563], [3.302, 7.393, 11.013], [5.71, 4.23, 5.789], [5.738, 3.947, 9.054], [9.58, 5.155, 12.157], [8.105, 4.547, 12.55], [7.416, 0.578, 11.35], [0.15, 4.025, 12.573], [1.685, 7.072, 7.891], [0.053, 6.23, 6.152], [9.991, 10.393, 6.279], [1.025, 9.971, 6.505], [5.611, 3.768, 12.813], [6.66, 10.376, 8.741], [6.28, 5.552, 6.577], [3.852, 8.416, 7.545], [5.303, 1.534, 5.488], [3.381, 3.003, 6.336], [5.571, 2.79, 7.915], [1.128, 8.597, 5.676], [10.336, 1.416, 13.079], [5.718, 0.02, 5.936], [2.946, 6.941, 5.585], [0.654, 5.508, 20.955], [9.518, 1.444, 20.313], [5.964, 9.488, 22.767], [7.912, 9.929, 16.164], [1.066, 2.631, 19.791], [5.962, 4.241, 22.769], [8.696, 0.642, 18.539], [7.715, 3.915, 24.58], [7.714, 9.166, 24.58], [4.212, 5.356, 23.062], [2.989, 10.335, 15.635], [0.665, 0.361, 20.895], [7.722, 4.652, 19.034], [9.463, 9.489, 22.764], [0.721, 1.473, 24.527], [7.713, 10.604, 23.054], [0.544, 4.419, 19.103], [2.46, 1.286, 20.334], [3.531, 1.675, 16.605], [9.466, 1.515, 22.573], [4.215, 1.473, 24.526], [2.461, 4.242, 22.769], [3.938, 2.732, 20.54], [7.576, 5.57, 20.83], [4.215, 10.603, 23.055], [4.279, 0.218, 20.892], [0.712, 3.913, 24.587], [0.982, 7.093, 17.419], [7.863, 8.101, 20.67], [5.964, 6.765, 22.577], [2.463, 8.019, 24.159], [5.759, 5.763, 18.864], [2.463, 2.766, 24.154], [4.302, 4.268, 19.316], [9.464, 2.769, 24.155], [2.129, 2.506, 13.591], [5.766, 6.949, 17.136], [0.709, 9.166, 24.581], [0.713, 5.354, 23.062], [9.573, 7.11, 20.525], [9.526, 5.852, 15.716], [2.466, 1.519, 22.567], [7.718, 0.853, 20.97], [2.438, 6.842, 20.483], [4.209, 3.913, 24.583], [6.077, 7.156, 20.462], [4.518, 9.528, 18.698], [9.467, 4.238, 22.768], [7.706, 1.476, 24.524], [0.822, 8.002, 20.308], [0.72, 6.726, 24.531], [0.712, 10.605, 23.054], [4.037, 8.076, 20.097], [2.468, 6.769, 22.575], [2.462, 9.494, 22.772], [9.463, 6.765, 22.577], [7.715, 6.725, 24.532], [6.221, 8.288, 18.676], [5.81, 1.64, 20.572], [5.962, 1.516, 22.568], [4.215, 9.163, 24.58], [5.964, 8.017, 24.159], [4.348, 2.389, 14.884], [6.291, 3.323, 19.625], [9.464, 8.021, 24.156], [7.459, 5.437, 17.025], [4.268, 5.644, 20.995], [5.962, 2.768, 24.152], [7.715, 5.355, 23.06], [4.214, 6.722, 24.536], [9.128, 3.298, 19.572], [6.06, 0.499, 18.948], [0.458, 4.12, 17.174], [0.756, 3.21, 16.225], [3.562, 6.443, 15.266], [7.515, 8.634, 16.026], [8.449, 6.24, 16.435], [2.319, 5.82, 15.191], [0.077, 3.242, 15.044], [7.237, 0.594, 17.456], [4.157, 3.15, 17.742], [8.246, 7.632, 16.553], [1.719, 2.318, 16.474], [3.971, 2.82, 13.123], [0.74, 6.679, 15.79], [4.135, 8.216, 17.21], [4.586, 5.887, 15.953], [2.472, 5.272, 19.121], [4.388, 9.328, 15.278], [4.231, 1.504, 12.13], [9.451, 5.829, 18.95], [6.291, 8.301, 15.592], [0.648, 8.168, 14.973], [5.076, 10.026, 13.932], [3.088, 0.535, 18.536], [7.2, 2.187, 16.919], [3.722, 7.683, 14.658], [5.297, 10.535, 16.756]]}, "run_times": ["melt and quench of 2 cells with the learned potential PET-MAD, 64 runs (170 atoms): 2,168 to 5,358 s each on 4 vCPUs (AMD EPYC, Intel Xeon).", "r²SCAN relaxation, 128 runs (170 atoms): 112 to 1,341 s each on 16 vCPUs (AMD EPYC, Intel Xeon).", "HSE06 single point, 4 runs (170 atoms): 652 to 922 s each on 16 vCPUs (AMD EPYC, Intel Xeon)."]}